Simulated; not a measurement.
{"formula": "Cs2ReBrCl5", "space_group": "I4mm", "property": "magnetic ground state among collinear orders", "method": {"name": "r²SCAN+rVV10", "program": "dft", "known_error": "On insulators without a U in our tests, it told rightly whether a magnet has a net moment or is an antiferromagnet in 124 of 135, missed measured ordered moments by 0.4 μB on average, and gave an order to 9 of 22 that really have none. Its competing phases and elements may have used any of our builds. Put on one zero, their energies agreed within 0.13 meV per atom in nine of ten, but about one magnetic run in fifty ended in another state."}, "notes": ["The moments are spins alone, and a site's is that within a sphere whose radius is about 0.4 of its atom's shortest bond. That holds only a third to three quarters of a 4d or 5d ion's spin.", "A label such as Cl1 counts that element's sites, in the structure's order.", "The values with spin–orbit coupling rest on a further run, with no atom moved and the spins started along c. All the others leave it out.", "Without a U, the gap in r²SCAN+rVV10 of a compound with moments on an open d shell can be several times too narrow.", "With spin–orbit coupling a gap in r²SCAN+rVV10 is usually too narrow, so it needn't be nearer the real one than the gap without.", "The magnetic orders were compared without spin–orbit coupling, which is strong on Re, and can change which is lowest."], "caution": "Some of these results are doubtful; see the notes after them.", "values": {"magnetic_order": "antiferromagnetic", "kind_of_order_is_decided_in_this_method": true, "net_moment_μB_per_formula_unit": 0.0, "site_moments_μB": {"Re": [1.83, -1.83], "Br": [0.03, -0.03], "Cl1": [0.05, -0.05], "Cl2": [0.05, -0.05]}, "with_spin_orbit": {"sizes_of_spin_moments_μB": {"Re": 1.79}}, "without_it_on_the_same_k_points": {"sizes_of_spin_moments_μB": {"Re": 1.83}}, "list_of_orders": [{"order": "the ground state's order (spins opposed in all of the Re–Re pairs at 7.23 Å and none at 7.30 Å)", "energy_meV_per_magnetic_atom": -9.3}, {"order": "spins opposed in half of the Re–Re pairs at 7.23 Å and all at 7.30 Å", "energy_meV_per_magnetic_atom": -7.5}, {"order": "spins opposed in half of the Re–Re pairs at 7.23 Å and half at 7.30 Å", "energy_meV_per_magnetic_atom": -6.1}, {"order": "parallel spins", "energy_meV_per_magnetic_atom": 0}]}, "structure": {"cell": {"a": 7.301, "c": 10.128}, "sites": [["Cs", "4b", 0, 0.5, 0], ["Re", "2a", 0, 0, 0.2501], ["Br", "2a", 0, 0, 0.0013], ["Cl", "2a", 0, 0, 0.4841], ["Cl", "8c", 0.2295, 0.2295, 0.2498]], "relaxed_in": "r²SCAN+rVV10", "starting_structure": "a calculated one from the Alexandria database"}, "ground_state": {"method": "r²SCAN+rVV10", "program": "dft", "energy_above_hull_meV_per_atom": 2}, "notes_on_the_results": {"notes": ["By their coarse meshes of k-points, the list's energies can be several meV off.", "Spins are opposed in all of the Re–Re pairs at 7.23 Å and in none at 7.30 Å. The spins form alternating (001) layers, 5.1 Å apart. With its spins parallel, the net moment is 3.00 μB per formula unit, which counts the spin outside the spheres too.", "This is the lowest state found from five collinear starts. The list's distances and energies, per Re, are from rougher runs with fewer k-points, on the structure relaxed from parallel spins. With the full k-points, and relaxed only where that promised a gain, this state lies 9.3 meV per Re below parallel spins. Relaxing this order promised next to no gain, so its structure is the one to which the parallel start relaxed. The list leaves out the state without moments, which lies at +1436."]}}